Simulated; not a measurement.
{"formula": "Ba5Re3O15Cl", "space_group": "P6_3cm", "property": "electronic permittivity and Born charges", "method": {"name": "HSE06 perturbation theory, with the ions held, on the structure from r²SCAN", "program": "dft", "known_error": "In our tests of HSE06 on 19 crystals without moments, the electronic permittivity was typically 2% from the measured one, and at worst 35% too low."}, "notes": ["The indices and the reflectance, at normal incidence, hold well below the gap and above the vibrations, and the polarisability is by Clausius and Mossotti's relation. A single permittivity is a mean over directions, and the single index and the reflectance follow from the mean electronic permittivity. The principal indices are listed lowest first, and the birefringence is their spread.", "Tensors have x along a and y in the plane of a and b, and a Born tensor is that of the atom at its site's listed position, with a row for each direction of the field. An element's sites are numbered in the structure's order.", "The structure's stability wasn't tested in HSE06.", "The values leave out spin–orbit coupling.", "The remaining notes are on the crystal's structure and ground state.", "The gap in r²SCAN is typically 20 to 30% too narrow, by our tests."], "structure": {"cell": {"a": 10.963, "c": 7.811}, "sites": [["Ba", "4b", "1/3", "2/3", 0], ["Ba", "6c", 0.2632, 0, 0.2396], ["Re", "6c", 0.3916, 0, 0.7946], ["O", "6c", 0.2965, 0, 0.6165], ["O", "12d", 0.1304, 0.5527, 0.2551], ["O", "12d", 0.1316, 0.3897, 0.9353], ["Cl", "2a", 0, 0, 0.4565]], "relaxed_in": "r²SCAN", "starting_structure": "a calculated one from the Materials Project"}, "values": {"electronic_permittivity": 3.45, "refractive_index": 1.86, "principal_refractive_indices": [1.819, 1.878, 1.878], "birefringence": 0.058, "reflectance_below_the_gap": 0.09, "electronic_polarisability_Å3_per_formula_unit": 43.7, "electronic_permittivity_tensor": [[3.53, 0, 0], [0, 3.53, 0], [0, 0, 3.31]], "born_charges_e": [{"site": "Ba1", "mean": 2.85, "tensor": [[2.87, 0.26, 0], [-0.26, 2.87, 0], [0, 0, 2.81]]}, {"site": "Ba2", "mean": 2.85, "tensor": [[2.92, 0, -0.32], [0, 2.74, 0], [-0.15, 0, 2.89]]}, {"site": "Re", "mean": 5.06, "tensor": [[4.77, 0, -1.03], [0, 6.33, 0], [-1.46, 0, 4.07]]}, {"site": "O1", "mean": -1.41, "tensor": [[-1.37, 0, -0.99], [0, -0.77, 0], [-1.0, 0, -2.08]]}, {"site": "O2", "mean": -2.0, "tensor": [[-3.34, 0.38, 0.19], [0.19, -1.49, -0.26], [0.57, -0.41, -1.19]]}, {"site": "O3", "mean": -1.96, "tensor": [[-2.64, -0.17, -1.0], [-0.23, -1.28, 0.1], [-0.95, 0.17, -1.97]]}, {"site": "Cl", "mean": -1.4, "tensor": [[-1.44, 0, 0], [0, -1.44, 0], [0, 0, -1.32]]}]}, "ground_state": {"method": "r²SCAN", "program": "dft", "energy_above_hull_meV_per_atom": 0, "magnetic_order": "none"}, "run_times": {"this_property": ["HSE06 single point (48 atoms, 2×2×2 k-mesh): 35 s on 16 vCPUs (Intel Xeon).", "HSE06 DFPT permittivity and Born charges with their ground state (48 atoms, 2×2×2 k-mesh, further k-points of its own for the field's response): 4.7 min on 32 vCPUs (Intel Xeon).", "Together these used 2.7 vCPU-hours."]}}